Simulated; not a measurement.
{"material": "TiN(001) on TaSi₂(10−11) (C40 structure)", "family": "metal films on silicides and a germanide", "design": {"metal": "TiN(001)", "substrate": "TaSi2(10-11)"}, "interface": "TiN(001) on TaSi₂(10−11) (C40 structure)", "metal_structure": "rock salt", "model": "A clean film on a clean face, at 0 K. It is strained to a common cell with at least six of its atoms to a layer, and never to a smaller one or a multiple of that, even where the two lattices match, so it usually meets the face at many different sites. The work of adhesion is the work to part them, or twice the metal's surface energy if that is less. The contact angle follows from it by the Young–Dupré equation.", "method": "r²SCAN+rVV10 with PAW at 450 eV, in the DFT code. The learned potential PET-MAD searched for the face's reconstruction and the film's placing, and DFT relaxed the lowest that it found, with the ceramic's lower half held and the film's outer layers rigid. There is no dipole correction. Each material's crystal and surface energy, and an insulator's band edges, were calculated once beforehand, and aren't among this design's timed runs.", "check_against_measurements": {"summary": "No measurement of wetting was found for these crystals, so the values are unchecked. On insulating oxides and halides, the same method's changes were 0.73 J/m² off, against 0.84 for predicting none.", "properties": {}}, "warnings": ["The film is perfectly ordered, and none of its elements is let gather at a face. Its contact angle is only formal."], "work_of_adhesion_J_per_m2": 1.63, "work_to_part_J_per_m2": 1.63, "work_to_part_before_sides_relax_J_per_m2": 2.57, "work_to_part_by_PET_MAD_J_per_m2": 0.94, "contact_angle_degrees": 95, "metal_surface_energy_J_per_m2": 1.78, "ceramic_surface_energy_mean_of_both_faces_J_per_m2": 2.44, "first_layer_above_highest_ceramic_atom_angstrom": 1.88, "first_layer_to_nearest_ceramic_atom": {"N–Si": {"least_angstrom": 1.94, "mean_angstrom": 2.99}, "N–Ta": {"least_angstrom": 2.29, "mean_angstrom": 3.26}, "Ti–Si": {"least_angstrom": 2.44, "mean_angstrom": 2.87}, "Ti–Ta": {"least_angstrom": 2.76, "mean_angstrom": 3.17}}, "in_the_top_angstrom_of_a_cell_of_the_bare_face": "2 Si and 1 Ta", "area_angstrom2": 110.8, "film_principal_strains": [0.0171, -0.0613], "angle_as_laid_between_film_shortest_in_plane_bond_and_face_shortest_repeat_degrees": 35.8, "k_mesh": [3, 3, 1], "crystals": ["TaSi₂ is indexed in P6422, with a = 4.767 Å, c = 6.556 Å, as DFT relaxed it. It started from the Crystallography Open Database's entry 1532207, which PET-MAD relaxed first."], "structure_relaxed_by_PET_MAD": {"cell_angstrom": [[-5.302, -9.112, 0.0], [9.507, -4.556, 0.0], [0.0, 0.0, 29.285]], "elements": ["Si", "Si", "Si", "Si", "Si", "Si", "Si", "Si", "Si", "Si", "Si", "Si", "Ta", "Ta", "Ta", "Ta", "Ta", "Ta", "Ta", "Ta", "Ta", "Si", "Si", "Si", "Si", "Si", "Si", "Si", "Si", "Si", "Si", "Si", "Si", "Si", "Si", "Si", "Si", "Si", "Si", "Ta", "Ta", "Ta", "Ta", "Ta", "Ta", "Ta", "Ta", "Ta", "Si", "Si", "Si", "Si", "Si", "Si", "Si", "Si", "Si", "Si", "Si", "Si", "Si", "Si", "Si", "Si", "Si", "Si", "Ta", "Ta", "Ta", "Ta", "Ta", "Ta", "Ta", "Ta", "Ta", "Si", "Si", "Si", "Si", "Si", "Si", "Ti", "Ti", "Ti", "Ti", "Ti", "Ti", "Ti", "Ti", "Ti", "Ti", "Ti", "Ti", "Ti", "N", "N", "N", "N", "N", "N", "N", "N", "N", "N", "N", "N", "N", "Ti", "Ti", "Ti", "Ti", "Ti", "Ti", "Ti", "Ti", "Ti", "Ti", "Ti", "Ti", "Ti", "N", "N", "N", "N", "N", "N", "N", "N", "N", "N", "N", "N", "N", "Ti", "Ti", "Ti", "Ti", "Ti", "Ti", "Ti", "Ti", "Ti", "Ti", "Ti", "Ti", "Ti", "N", "N", "N", "N", "N", "N", "N", "N", "N", "N", "N", "N", "N", "Ti", "Ti", "Ti", "Ti", "Ti", "Ti", "Ti", "Ti", "Ti", "Ti", "Ti", "Ti", "Ti", "N", "N", "N", "N", "N", "N", "N", "N", "N", "N", "N", "N", "N"], "positions_angstrom": [[1.643, -8.178, 5.619], [0.242, -3.622, 5.619], [3.045, -12.734, 5.619], [-0.292, -9.521, 5.5], [-1.694, -4.965, 5.5], [6.411, -4.965, 5.5], [-3.627, -8.515, 6.242], [4.478, -8.515, 6.242], [3.077, -3.959, 6.242], [-1.061, -6.675, 6.922], [7.044, -6.675, 6.922], [0.34, -11.23, 6.922], [1.32, -5.803, 6.799], [-0.082, -1.247, 6.799], [2.721, -10.358, 6.799], [5.961, -10.603, 7.307], [4.559, -6.047, 7.307], [-2.145, -10.603, 7.307], [0.306, -8.611, 8.021], [-1.096, -4.055, 8.021], [7.01, -4.055, 8.021], [4.19, -12.428, 7.916], [2.788, -7.872, 7.916], [1.387, -3.316, 7.916], [-2.238, -8.169, 8.404], [5.867, -8.169, 8.404], [4.466, -3.614, 8.404], [4.122, -9.892, 9.058], [2.72, -5.336, 9.058], [1.318, -0.78, 9.058], [0.293, -6.053, 9.158], [8.398, -6.053, 9.158], [1.695, -10.609, 9.158], [-2.153, -5.642, 9.733], [5.953, -5.642, 9.733], [-0.751, -10.197, 9.733], [1.706, -8.262, 10.234], [0.304, -3.706, 10.234], [3.107, -12.818, 10.234], [-3.931, -7.443, 10.262], [4.174, -7.443, 10.262], [2.772, -2.887, 10.262], [-0.804, -7.715, 10.874], [7.348, -7.726, 10.843], [5.919, -3.166, 10.838], [1.685, -5.675, 11.471], [0.294, -1.198, 11.479], [3.094, -10.242, 11.418], [5.606, -9.564, 11.46], [4.181, -4.992, 11.447], [-2.517, -9.569, 11.453], [-0.817, -5.247, 12.034], [7.305, -5.243, 11.941], [0.555, -9.779, 11.904], [-2.579, -6.962, 12.651], [5.544, -6.957, 12.486], [4.108, -2.392, 12.558], [4.488, -12.24, 12.547], [3.07, -7.643, 12.582], [1.715, -3.252, 12.713], [0.625, -7.201, 13.302], [-0.715, -2.83, 13.286], [1.994, -11.86, 13.117], [4.504, -9.81, 13.765], [3.103, -5.358, 13.858], [-3.517, -9.832, 13.732], [-1.147, -9.043, 13.72], [-2.591, -4.514, 13.767], [5.537, -4.516, 13.695], [0.648, -4.912, 14.778], [8.762, -4.75, 14.229], [1.963, -9.33, 14.107], [-3.845, -7.455, 14.911], [4.644, -7.307, 14.747], [3.252, -2.962, 14.94], [-1.556, -6.372, 15.409], [7.02, -6.53, 14.707], [0.236, -11.034, 14.803], [2.154, -7.251, 15.523], [0.721, -2.216, 15.151], [3.2, -11.274, 15.063], [-7.657, -17.368, 17.366], [-3.778, -12.077, 17.387], [-0.996, -10.646, 17.419], [-5.032, -15.94, 17.403], [-2.325, -14.498, 17.208], [0.338, -13.134, 17.362], [3.091, -11.797, 17.487], [-3.629, -18.509, 17.047], [-1.004, -17.008, 17.525], [1.675, -15.563, 17.398], [-5.059, -9.654, 17.347], [0.421, -19.389, 17.38], [-6.457, -13.422, 17.424], [-7.031, -15.386, 17.398], [-3.024, -10.135, 17.467], [-5.63, -17.878, 17.408], [-4.414, -13.992, 17.265], [-1.723, -12.567, 17.167], [1.03, -11.227, 17.465], [-1.604, -18.92, 17.5], [-3.039, -16.506, 17.418], [-0.346, -15.06, 17.35], [2.37, -13.666, 17.422], [-4.359, -7.705, 17.262], [1.04, -17.504, 17.464], [-5.819, -11.55, 17.48], [-4.421, -7.708, 19.52], [-5.757, -11.549, 19.558], [-3.055, -10.149, 19.534], [-7.051, -15.416, 19.547], [-4.373, -14.004, 19.52], [-1.706, -12.612, 19.471], [1.008, -11.201, 19.551], [-5.661, -17.868, 19.538], [-3.018, -16.464, 19.535], [-0.34, -15.045, 19.525], [2.367, -13.664, 19.547], [-1.628, -18.923, 19.566], [1.054, -17.515, 19.559], [-7.699, -17.332, 19.498], [-3.724, -12.079, 19.51], [-1.023, -10.688, 19.506], [-5.025, -15.93, 19.501], [-2.36, -14.531, 19.432], [0.331, -13.13, 19.473], [3.043, -11.74, 19.55], [-3.642, -18.393, 19.525], [-0.981, -16.982, 19.548], [1.702, -15.584, 19.519], [-5.092, -9.627, 19.501], [0.424, -19.454, 19.496], [-6.408, -13.483, 19.51], [-7.714, -17.338, 21.672], [-3.72, -12.081, 21.672], [-1.034, -10.679, 21.672], [-5.028, -15.936, 21.672], [-2.342, -14.534, 21.672], [0.344, -13.132, 21.672], [3.03, -11.73, 21.672], [-3.65, -18.389, 21.672], [-0.964, -16.987, 21.672], [1.722, -15.586, 21.672], [-5.098, -9.628, 21.672], [0.414, -19.44, 21.672], [-6.406, -13.483, 21.672], [-7.06, -15.41, 21.672], [-3.066, -10.154, 21.672], [-5.682, -17.864, 21.672], [-4.374, -14.008, 21.672], [-1.688, -12.607, 21.672], [0.998, -11.205, 21.672], [-1.618, -18.915, 21.672], [-2.996, -16.462, 21.672], [-0.31, -15.06, 21.672], [2.376, -13.658, 21.672], [-4.444, -7.7, 21.672], [1.068, -17.513, 21.672], [-5.752, -11.555, 21.672], [-4.444, -7.7, 23.785], [-5.752, -11.555, 23.785], [-3.066, -10.154, 23.785], [-7.06, -15.41, 23.785], [-4.374, -14.008, 23.785], [-1.688, -12.607, 23.785], [0.998, -11.205, 23.785], [-5.682, -17.864, 23.785], [-2.996, -16.462, 23.785], [-0.31, -15.06, 23.785], [2.376, -13.658, 23.785], [-1.618, -18.915, 23.785], [1.068, -17.513, 23.785], [-7.714, -17.338, 23.785], [-3.72, -12.081, 23.785], [-1.034, -10.679, 23.785], [-5.028, -15.936, 23.785], [-2.342, -14.534, 23.785], [0.344, -13.132, 23.785], [3.03, -11.73, 23.785], [-3.65, -18.389, 23.785], [-0.964, -16.987, 23.785], [1.722, -15.586, 23.785], [-5.098, -9.628, 23.785], [0.414, -19.44, 23.785], [-6.406, -13.483, 23.785]]}, "structure_relaxed_by_DFT": {"cell_angstrom": [[-5.302, -9.112, 0.0], [9.507, -4.556, 0.0], [0.0, 0.0, 29.285]], "elements": ["Si", "Si", "Si", "Si", "Si", "Si", "Si", "Si", "Si", "Si", "Si", "Si", "Ta", "Ta", "Ta", "Ta", "Ta", "Ta", "Ta", "Ta", "Ta", "Si", "Si", "Si", "Si", "Si", "Si", "Si", "Si", "Si", "Si", "Si", "Si", "Si", "Si", "Si", "Si", "Si", "Si", "Ta", "Ta", "Ta", "Ta", "Ta", "Ta", "Ta", "Ta", "Ta", "Si", "Si", "Si", "Si", "Si", "Si", "Si", "Si", "Si", "Si", "Si", "Si", "Si", "Si", "Si", "Si", "Si", "Si", "Ta", "Ta", "Ta", "Ta", "Ta", "Ta", "Ta", "Ta", "Ta", "Si", "Si", "Si", "Si", "Si", "Si", "Ti", "Ti", "Ti", "Ti", "Ti", "Ti", "Ti", "Ti", "Ti", "Ti", "Ti", "Ti", "Ti", "N", "N", "N", "N", "N", "N", "N", "N", "N", "N", "N", "N", "N", "Ti", "Ti", "Ti", "Ti", "Ti", "Ti", "Ti", "Ti", "Ti", "Ti", "Ti", "Ti", "Ti", "N", "N", "N", "N", "N", "N", "N", "N", "N", "N", "N", "N", "N", "Ti", "Ti", "Ti", "Ti", "Ti", "Ti", "Ti", "Ti", "Ti", "Ti", "Ti", "Ti", "Ti", "N", "N", "N", "N", "N", "N", "N", "N", "N", "N", "N", "N", "N", "Ti", "Ti", "Ti", "Ti", "Ti", "Ti", "Ti", "Ti", "Ti", "Ti", "Ti", "Ti", "Ti", "N", "N", "N", "N", "N", "N", "N", "N", "N", "N", "N", "N", "N"], "positions_angstrom": [[1.643, -8.178, 5.619], [0.242, -3.622, 5.619], [3.045, -12.734, 5.619], [-0.292, -9.521, 5.5], [-1.694, -4.965, 5.5], [6.411, -4.965, 5.5], [-3.627, -8.515, 6.242], [4.478, -8.515, 6.242], [3.077, -3.959, 6.242], [-1.061, -6.675, 6.922], [7.044, -6.675, 6.922], [0.34, -11.23, 6.922], [1.32, -5.803, 6.799], [-0.082, -1.247, 6.799], [2.721, -10.358, 6.799], [5.961, -10.603, 7.307], [4.559, -6.047, 7.307], [-2.145, -10.603, 7.307], [0.306, -8.611, 8.021], [-1.096, -4.055, 8.021], [7.01, -4.055, 8.021], [4.19, -12.428, 7.916], [2.788, -7.872, 7.916], [1.387, -3.316, 7.916], [-2.238, -8.169, 8.404], [5.867, -8.169, 8.404], [4.466, -3.614, 8.404], [4.122, -9.892, 9.058], [2.72, -5.336, 9.058], [1.318, -0.78, 9.058], [0.293, -6.053, 9.158], [8.398, -6.053, 9.158], [1.695, -10.609, 9.158], [-2.153, -5.642, 9.733], [5.953, -5.642, 9.733], [-0.751, -10.197, 9.733], [1.706, -8.262, 10.234], [0.304, -3.706, 10.234], [3.107, -12.818, 10.234], [-3.931, -7.443, 10.262], [4.174, -7.443, 10.262], [2.772, -2.887, 10.262], [-0.782, -7.71, 10.876], [7.351, -7.722, 10.84], [5.923, -3.166, 10.84], [1.692, -5.697, 11.476], [0.314, -1.194, 11.502], [3.112, -10.251, 11.445], [5.621, -9.555, 11.489], [4.192, -4.99, 11.488], [-2.501, -9.559, 11.475], [-0.837, -5.232, 11.957], [7.313, -5.235, 11.945], [0.571, -9.775, 11.918], [-2.579, -6.957, 12.608], [5.56, -6.942, 12.502], [4.128, -2.382, 12.568], [4.516, -12.254, 12.593], [3.121, -7.64, 12.614], [1.731, -3.259, 12.706], [0.622, -7.213, 13.342], [-0.682, -2.831, 13.304], [2.016, -11.87, 13.153], [4.562, -9.818, 13.846], [3.148, -5.365, 13.912], [-3.505, -9.87, 13.797], [-1.128, -9.052, 13.743], [-2.527, -4.52, 13.799], [5.566, -4.504, 13.737], [0.716, -4.852, 14.792], [8.781, -4.765, 14.256], [2.014, -9.343, 14.126], [-3.756, -7.447, 14.944], [4.658, -7.317, 14.797], [3.264, -2.961, 14.978], [-1.26, -6.582, 14.988], [7.033, -6.544, 14.712], [0.266, -11.029, 14.85], [2.151, -7.207, 15.482], [0.66, -2.219, 15.224], [3.24, -11.323, 15.076], [-7.625, -17.311, 17.347], [-3.746, -12.065, 17.393], [-0.985, -10.629, 17.399], [-5.062, -15.9, 17.354], [-2.3, -14.475, 17.137], [0.347, -13.114, 17.338], [3.12, -11.776, 17.465], [-3.634, -18.48, 17.056], [-1.0, -16.994, 17.478], [1.706, -15.548, 17.369], [-5.035, -9.633, 17.304], [0.462, -19.382, 17.381], [-6.45, -13.434, 17.368], [-7.042, -15.354, 17.503], [-3.005, -10.102, 17.462], [-5.616, -17.856, 17.395], [-4.396, -13.976, 17.267], [-1.705, -12.552, 17.187], [1.056, -11.207, 17.458], [-1.594, -18.899, 17.477], [-3.029, -16.479, 17.416], [-0.326, -15.042, 17.332], [2.399, -13.649, 17.383], [-4.343, -7.688, 17.284], [1.06, -17.493, 17.422], [-5.804, -11.536, 17.492], [-4.392, -7.693, 19.469], [-5.73, -11.527, 19.509], [-3.033, -10.139, 19.494], [-7.03, -15.388, 19.539], [-4.351, -13.993, 19.481], [-1.678, -12.593, 19.428], [1.026, -11.186, 19.516], [-5.638, -17.844, 19.505], [-3.005, -16.45, 19.508], [-0.319, -15.026, 19.49], [2.383, -13.649, 19.505], [-1.623, -18.906, 19.535], [1.075, -17.48, 19.524], [-7.681, -17.319, 19.489], [-3.701, -12.064, 19.506], [-1.008, -10.671, 19.491], [-5.014, -15.912, 19.492], [-2.34, -14.511, 19.409], [0.358, -13.112, 19.462], [3.06, -11.722, 19.541], [-3.631, -18.374, 19.507], [-0.96, -16.966, 19.528], [1.721, -15.566, 19.506], [-5.072, -9.606, 19.48], [0.43, -19.426, 19.484], [-6.386, -13.458, 19.486], [-7.697, -17.32, 21.654], [-3.703, -12.063, 21.654], [-1.016, -10.661, 21.654], [-5.011, -15.918, 21.654], [-2.324, -14.516, 21.654], [0.362, -13.114, 21.654], [3.048, -11.712, 21.654], [-3.632, -18.371, 21.654], [-0.946, -16.969, 21.654], [1.74, -15.567, 21.654], [-5.081, -9.61, 21.654], [0.432, -19.422, 21.654], [-6.389, -13.464, 21.654], [-7.043, -15.392, 21.654], [-3.049, -10.135, 21.654], [-5.665, -17.845, 21.654], [-4.357, -13.99, 21.654], [-1.67, -12.588, 21.654], [1.016, -11.187, 21.654], [-1.6, -18.896, 21.654], [-2.978, -16.443, 21.654], [-0.292, -15.042, 21.654], [2.394, -13.64, 21.654], [-4.427, -7.682, 21.654], [1.086, -17.495, 21.654], [-5.735, -11.537, 21.654], [-4.427, -7.682, 23.767], [-5.735, -11.537, 23.767], [-3.049, -10.135, 23.767], [-7.043, -15.392, 23.767], [-4.357, -13.99, 23.767], [-1.67, -12.588, 23.767], [1.016, -11.187, 23.767], [-5.665, -17.845, 23.767], [-2.978, -16.443, 23.767], [-0.292, -15.042, 23.767], [2.394, -13.64, 23.767], [-1.6, -18.896, 23.767], [1.086, -17.495, 23.767], [-7.697, -17.32, 23.767], [-3.703, -12.063, 23.767], [-1.016, -10.661, 23.767], [-5.011, -15.918, 23.767], [-2.324, -14.516, 23.767], [0.362, -13.114, 23.767], [3.048, -11.712, 23.767], [-3.632, -18.371, 23.767], [-0.946, -16.969, 23.767], [1.74, -15.567, 23.767], [-5.081, -9.61, 23.767], [0.432, -19.422, 23.767], [-6.389, -13.464, 23.767]]}, "run_times": ["search of a film's placings with PET-MAD (185 atoms): 218 s on 16 vCPUs (AMD EPYC).", "r²SCAN+rVV10 relaxation of a slab, 5 runs (81 to 185 atoms): 39 to 1,341 s each on 16 vCPUs (AMD EPYC, Intel Xeon)."]}